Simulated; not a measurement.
{"formula": "Rb3PbGe2Cl9", "space_group": "P-3m1", "property": "refractive index and optical absorption", "method": {"name": "r²SCAN+rVV10 by independent particles, moved to HSE06's gap, without excitons, local fields, phonons or spin–orbit coupling", "program": "dft", "known_error": "In our tests on 54 crystals with direct gaps over 1.2 eV, it missed the refractive index measured below the gap by 3% on average, while Abbe numbers were about a quarter too high, and absorption near the edge was often only half the measured."}, "notes": ["The onsets share the error of HSE06's gap. In our tests on 56 compounds of Tl, Pb or Bi, HSE06 without spin–orbit coupling missed the measured gap by 0.5 eV on average, and was usually too wide.", "If this is a halide perovskite, its gap with the coupling is far too narrow: in our tests by 0.5 eV with germanium, and in static cubic cells by 1.1 to 2.1 with tin and 1.5 with lead.", "The remaining notes are on the crystal's structure and ground state.", "Without spin–orbit coupling, the gap in r²SCAN+rVV10 of a compound of Pb, Bi or Po can be far wider than the real one, as it is in PbTe and Bi₂Te₃.", "With spin–orbit coupling a gap in r²SCAN+rVV10 is usually too narrow, so it needn't be nearer the real one than the gap without."], "caution": "Some of these results are doubtful; see the notes after them.", "structure": {"cell": {"a": 7.495, "c": 9.353}, "sites": [["Rb", "1a", 0, 0, 0], ["Rb", "2d", "1/3", "2/3", 0.3052], ["Pb", "1b", 0, 0, 0.5], ["Ge", "2d", "1/3", "2/3", 0.8404], ["Cl", "3e", 0.5, 0, 0], ["Cl", "6i", 0.1721, 0.8279, 0.6805]], "relaxed_in": "r²SCAN+rVV10", "starting_structure": "a calculated one from the Alexandria database"}, "values": {"refractive_index_at_long_wavelengths": 2.16, "electronic_permittivity": 4.66, "refractive_index_at_589_nm": 2.42, "refractive_index_at_589_nm_by_polarisation": {"across c": 2.42, "along c": 2.44}, "birefringence_at_long_wavelengths": 0.009, "birefringence_at_589_nm": 0.026, "abbe_number": null, "onset_of_direct_absorption_at_1_per_μm_eV": 1.67, "onset_above_band_gap_eV": 0.04, "onset_of_direct_absorption_at_10_per_μm_eV": 2.59, "direct_absorption_at_589_nm_per_μm": 5.3, "efficiency_of_an_ideal_solar_cell_0.5_μm_thick_by_direct_absorption_percent": 28.4}, "ground_state": {"method": "r²SCAN+rVV10", "program": "dft", "energy_above_hull_meV_per_atom": 64, "magnetic_order": "none"}, "notes_on_the_results": {"notes": ["Every transition is moved up by 0.39 eV, which makes the least direct gap 1.63 eV, as in HSE06. That is also its band gap.", "The transition across r²SCAN+rVV10's least direct gap, at A, is allowed: its Kane energy 2|p|²/m is 6.84 eV, as a mean over polarisations (10 across c and 0.00 along c). That is summed over the 2 transitions within about 0.03 eV of the lowest. Another strong transition lies only 0.05 eV higher, and isn't counted.", "The polarisations' onsets lie close together: their spread, from where one reaches 1 per μm to where all do, is 0.05 eV.", "Up to 9 eV, the mean ε₂, smoothed by 0.1 eV, has peaks of 4.4 at 3.4 eV and 3.3 at 6.1 eV.", "Light of 589 nm lies above the direct gap, so the index there is the real part of a complex one, which we haven't tested and which can change fast with the wavelength. The mean index rises by 0.0132 from 656 to 486 nm, for an Abbe number of 107.7, which doesn't count, since the crystal absorbs at or near those wavelengths.", "Sunlight (AM1.5G) offers 24.6 mA/cm² above the band gap of 1.63 eV, of which a film 500 nm thick on a mirror, with no reflection at its front, absorbs 23.1. With only the radiative loss of a perfect absorber with that gap, a film's efficiency would be 28.4%.", "Spin–orbit coupling, which is left out, narrows the least direct gap by 0.63 eV, and may move the onsets by as much. The absorption at 589 nm could then be much stronger. A solar cell's efficiency could be far from this one."]}, "run_times": {"this_property": ["HSE06 single point with band energies (15 atoms, 36 k-points, bands at 1 k-point): 29 s on 16 vCPUs (Intel Xeon).", "r²SCAN+rVV10 single point with independent-particle optics (15 atoms, 36 k-points, 146 bands, k·p interpolation between the k-points): 1.9 min on 4 vCPUs (Intel Xeon).", "r²SCAN+rVV10 single point with independent-particle optics (15 atoms, 36 k-points, 1 k-point for the optics, 25 empty bands): 65 s on 4 vCPUs (Intel Xeon).", "Together these used 19 vCPU-minutes."]}}